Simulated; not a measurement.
{"formula": "YScSi2", "space_group": "Amm2", "property": "relaxed structure and formation energy", "method": {"name": "r²SCAN", "program": "dft", "known_error": "On alloys and other crystals with few anions or none in our tests, it missed measured formation enthalpies by 0.05 eV per atom and volumes by 1.5% on average. Its competing phases and elements may have used any of our builds. Put on one zero, their energies agreed within 0.13 meV per atom in nine of ten, but about one magnetic run in fifty ended in another state."}, "notes": ["A learned potential took the relaxation's first steps, and DFT finished it. No distortion of lower symmetry was looked for, except any that an order of spins or orbitals brings, so the crystal may be unstable against one.", "The hull is built from a list of measured and predicted phases of these elements, in the same method. Most of those were relaxed by a learned potential and then loosely by DFT, which in a few left the potential's cell as it was.", "In our tests the cohesive energies of 22 transition metals missed by 0.4 eV per atom on average, and a compound carries its elements' errors in proportion.", "The states at the Fermi level are averaged over about 0.1 eV.", "A label such as Si1 counts that element's sites, in the structure's order.", "The formation energy is relative to hcp Y (ferromagnetic in r²SCAN, unlike the real metal; the moments lower that metal by about 40 meV per Y atom), hcp Sc (ferromagnetic in r²SCAN, unlike the real metal; the moments lower that metal by about 40 meV per Sc atom) and diamond Si.", "Our list of phases has no other structure of this formula, so none was compared."], "values": {"formation_energy_eV_per_atom": -0.853, "energy_above_hull_meV_per_atom": 32, "cohesive_energy_eV_per_atom": 5.22, "band_gap_eV": 0.0, "states_at_fermi_level_per_eV_per_atom": 0.5, "unenhanced_sommerfeld_coefficient_mJ_per_K2_per_mol_of_atoms": 1.19, "density_g_per_cm3": 3.95, "volume_Å3_per_atom": 19.99, "magnetic_order": "none", "dimensions_of_bonding": 3, "is_polar": true, "nearest_neighbours_Å": {"Si–Si": 2.46, "Sc–Si": 2.86, "Y–Si": 2.87}, "neighbours": {"Y": "7 Si (1 at 2.87, 4 at 2.88 and 2 at 3.07 Å) and 6 Sc (2 at 3.42 and 4 at 3.60 Å)", "Sc": "7 Si (4 at 2.86, 1 at 2.94 and 2 at 3.02 Å) and 6 Y (2 at 3.42 and 4 at 3.60 Å)", "Si1": "2 Si at 2.46 Å (100° apart), 4 Sc at 2.86 Å and 3 Y (1 at 2.87 and 2 at 3.07 Å)", "Si2": "2 Si at 2.46 Å (100° apart), 4 Y at 2.88 Å and 3 Sc (1 at 2.94 and 2 at 3.02 Å)"}, "shortest_distances_of_other_pairs_Å": {"Y–Y": 3.76, "Sc–Sc": 3.76}, "lowest_mixture_of_other_formulas": [{"formula": "ScSi", "space_group": "Cmcm", "share_of_atoms": 0.5, "formation_energy_eV_per_atom": -0.87, "structure_is_from": "the Materials Project"}, {"formula": "YSi", "space_group": "Cmcm", "share_of_atoms": 0.5, "formation_energy_eV_per_atom": -0.9, "structure_is_from": "the Materials Project"}], "energy_above_that_mixture_meV_per_atom": 32}, "structure": {"cell": {"a": 3.758, "b": 4.148, "c": 10.257}, "sites": [["Y", "2a", 0, 0, 0], ["Sc", "2b", 0.5, 0, 0.2791], ["Si", "2a", 0, 0, 0.7204], ["Si", "2b", 0.5, 0, 0.5657]], "relaxed_in": "r²SCAN", "before_relaxation": {"source": "a calculated one from the Open Quantum Materials Database", "space_group": "Amm2", "cell": {"a": 3.757, "b": 4.143, "c": 10.252}, "sites": [["Y", "2a", 0, 0, 0], ["Sc", "2b", 0.5, 0, 0.2802], ["Si", "2a", 0, 0, 0.7209], ["Si", "2b", 0.5, 0, 0.5651]]}}, "notes_on_the_results": {"notes": ["The relaxed crystal is itself among the listed phases, one from OQMD.", "No lower state came from starting with parallel or opposed spins."]}, "run_times": {"relaxation_and_ground_state": ["The learned potential PET-MAD, first guess at the structure, which DFT may not use (4 atoms): 14 s on 4 vCPUs (AMD EPYC).", "r²SCAN single point, 10 runs: from 6 s (4 atoms, 400 k-points, light settings) to 21 s (8 atoms, 240 k-points, spin-polarised, light settings) on 4 vCPUs (AMD EPYC), summing to 2.0 min.", "r²SCAN single point (8 atoms, 240 k-points, spin-polarised, light settings): 8 s on 16 vCPUs (AMD EPYC).", "r²SCAN relaxation (4 atoms, 480 k-points, 5 steps): 14 s on 4 vCPUs (AMD EPYC).", "r²SCAN relaxation (4 atoms, 2,646 k-points, 5 steps): 13 s on 16 vCPUs (AMD EPYC).", "r²SCAN single point with band energies (4 atoms, 576 k-points, bands at 428 k-points): 16 s on 4 vCPUs (AMD EPYC).", "Together these used 17 vCPU-minutes."]}}